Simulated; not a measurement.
{"formula": "Yb2Ni12P7", "space_group": "P-6", "property": "orbital make-up of the electronic states", "method": {"name": "r²SCAN, with Löwdin's projections of the states", "program": "our DFT code", "known_error": "In our tests on 61 crystals, our DFT code and VASP agreed within 0.05 eV on a centre and 1 point on a share nine times in ten, but another choice of orbitals often changes a share by 10 to 60% of itself, and typically moves a centre by 0.1 eV, or by 0.3 for an early metal's d and 0.7 for a metal's p."}, "notes": ["Our DFT code projects the states on free atoms' orbitals, made orthogonal by Löwdin's method, and our own script averages over energy, so counts and shares are approximate.", "A shell's centre is the mean energy of the middle 80% of its filled states, over all its element's atoms, and its marks are the means around their 10% and 90% points. Its count includes its share of the bonds, so a formally empty shell has one too.", "Energies are from the Fermi level, and states are counted down to −12 eV, or −17 for Yb 5d and P 3p. A shell may have gaps between its marks, so its centre is a mean and needn't be a level. Weight in a distant band can pull a mark far out, and the centre too.", "Densities of states are of both spins, and are converged to about 5%, except beside narrow peaks and in dips. Those at the Fermi level are averaged over about 0.1 eV, so beside a steep edge they take in its tail.", "The rest of the states lies in shells that aren't named, such as most elements' outer s, or in no orbital, as between the atoms. Most metals' empty p shells aren't projected on, so their neighbours' counts and shares take in part of that weight.", "The d shell of Yb is wide enough to take in part of the neighbours' states, so its weight in the filled states and at the Fermi level can be too high.", "These states are calculated without spin–orbit coupling, which would split Yb 4f.", "The remaining notes are on the crystal's structure and ground state.", "r²SCAN binds trivalent Yb too weakly, by about 0.6 eV for each Yb atom beyond its usual error, and divalent YbCl₂ by 0.4, in our tests against measurement. It also puts Yb's filled 4f levels too high, which narrows the gap of a compound of divalent Yb or closes it."], "structure": {"cell": {"a": 8.985, "c": 3.629}, "sites": [["Yb", "1a", 0, 0, 0], ["Yb", "1d", "1/3", "2/3", 0.5], ["Ni", "3j", 0.0981, 0.3921, 0], ["Ni", "3j", 0.3925, 0.2136, 0], ["Ni", "3k", 0.0483, 0.7636, 0.5], ["Ni", "3k", 0.544, 0.1187, 0.5], ["P", "1e", "2/3", "1/3", 0], ["P", "3j", 0.0773, 0.6292, 0], ["P", "3k", 0.2604, 0.0395, 0.5]], "relaxed_in": "r²SCAN", "starting_structure": "a calculated one from the Materials Project"}, "values": {"filled_shells": {"Yb 5d": {"electrons_per_atom": 2.4, "centre_eV": null, "lower_mark_eV": null, "upper_mark_eV": -0.7}, "Yb 4f": {"electrons_per_atom": 13.6, "centre_eV": -0.43, "lower_mark_eV": -0.6, "upper_mark_eV": -0.3}, "Ni 3d": {"electrons_per_atom": 8.8, "centre_eV": -2.49, "lower_mark_eV": -4.7, "upper_mark_eV": -0.9}, "P 3p": {"electrons_per_atom": 3.8, "centre_eV": -5.38, "lower_mark_eV": -7.4, "upper_mark_eV": -2.0}}, "states_at_the_fermi_level_per_eV_per_atom": 0.76, "mean_states_per_eV_per_atom_in_ranges_from_the_fermi_level": {"−1.5 to 0 eV": 1.59, "−0.3 to 0 eV": 0.87, "0 to 0.3 eV": 0.5, "0 to 1.5 eV": 0.43}, "shares_at_the_fermi_level_percent": {"Ni 3d": 58, "P 3p": 19, "Yb 4f": 11, "Yb 5d": 7, "the rest": 5}, "states_at_the_fermi_level_per_eV_per_atom_of_its_element": {"Yb 5d": 0.54, "Yb 4f": 0.88, "Ni 3d": 0.76, "P 3p": 0.43}}, "ground_state": {"method": "r²SCAN", "program": "our DFT code", "energy_above_hull_meV_per_atom": 0, "magnetic_order": "none"}, "notes_on_the_results": {"notes": ["Part of Yb 5d lies far down, among the s bands, which pull its lower mark down to −12.5 eV, and can pull its centre too, which comes out at −5.07 eV, so neither is given as a value.", "Within 1.5 eV of the Fermi level the density of states, per eV and atom and averaged over about 0.1 eV, is highest (5.45) at −0.40 eV. It stays above half of that from −0.53 to −0.33 eV. Within 1.5 eV of the Fermi level it is lowest (0.36) at +0.30 eV."]}, "run_times": {"this_property": ["Our DFT code, r²SCAN single point with density of states (21 atoms, 250 k-points, 1,458-point k-mesh for the density of states): 2.1 min on 16 vCPUs (AMD EPYC)."]}}